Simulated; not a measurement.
{"formula": "LaMg2NbN4", "space_group": "Pmn2_1", "property": "refractive index and optical absorption", "method": {"name": "r²SCAN by independent particles, moved to HSE06's gap, without excitons, local fields, phonons or spin–orbit coupling", "program": "dft", "known_error": "In our tests on 54 crystals with direct gaps over 1.2 eV, it missed the refractive index measured below the gap by 3% on average, while Abbe numbers were about a quarter too high, and absorption near the edge was often only half the measured."}, "notes": ["r²SCAN misplaces the f levels of La, so the transitions from or to them are unreliable.", "The onsets share the error of HSE06's gap. In our tests on 150 semiconductors to which it gave 1 to 4 eV, HSE06 missed the measured gap by 0.3 eV on average, and was up to about 1 eV too narrow in ionic ones.", "The remaining notes are on the crystal's structure and ground state.", "The gap in r²SCAN is typically 20 to 30% too narrow, by our tests."], "values": {"refractive_index_at_long_wavelengths": 2.37, "electronic_permittivity": 5.6, "refractive_index_at_589_nm": 2.47, "refractive_index_at_589_nm_by_polarisation": {"along a": 2.52, "along b": 2.43, "along c": 2.45}, "birefringence_at_long_wavelengths": 0.082, "birefringence_at_589_nm": 0.094, "abbe_number": 18, "onset_of_direct_absorption_at_1_per_μm_eV": 4.05, "onset_above_band_gap_eV": 0.54, "onset_of_direct_absorption_at_10_per_μm_eV": 4.33, "direct_absorption_at_589_nm_per_μm": 0, "efficiency_of_an_ideal_solar_cell_0.5_μm_thick_by_direct_absorption_percent": 0.0}, "structure": {"cell": {"a": 7.4, "b": 5.938, "c": 5.465}, "sites": [["La", "2a", 0, 0.1776, 0], ["Mg", "4b", 0.2493, 0.3316, 0.4846], ["Nb", "2a", 0, 0.8056, 0.4797], ["N", "2a", 0, 0.1352, 0.5322], ["N", "2a", 0, 0.786, 0.1245], ["N", "4b", 0.2162, 0.6608, 0.6055]], "relaxed_in": "r²SCAN", "starting_structure": "a calculated one from the Alexandria database"}, "ground_state": {"method": "r²SCAN", "program": "dft", "energy_above_hull_meV_per_atom": 10, "magnetic_order": "none"}, "notes_on_the_results": {"notes": ["Every transition is moved up by 0.68 eV, which makes the least direct gap 3.75 eV, as in HSE06. The band gap in HSE06 is 3.50 eV, and without phonons nothing is absorbed between the two.", "The transition across r²SCAN's least direct gap, at Γ, is forbidden or nearly so: its Kane energy 2|p|²/m is under 0.01 eV. The first transition at that point whose mean Kane energy is 1 eV or more lies 1.21 eV higher.", "Some polarisation reaches 1 per μm at 4.03 eV, and at 4.13 eV all of them do, a spread of 0.10 eV. By axis, it is first reached at 4.03 eV along a, 4.13 eV along b and 4.04 eV along c.", "Up to 11 eV, the mean ε₂, smoothed by 0.1 eV, has a peak of 9.6 at 6.1 eV."]}, "run_times": {"this_property": ["HSE06 single point with band energies (16 atoms, 54 k-points, bands at 7 k-points): 40 s on 16 vCPUs (AMD EPYC).", "r²SCAN single point with independent-particle optics, 2 runs (16 atoms, 72 k-points): 26 s (1 k-point for the optics, 61 empty bands) and 5.3 min (85 empty bands, k·p interpolation between the k-points) on 4 vCPUs (AMD EPYC).", "Together these used 34 vCPU-minutes."]}}